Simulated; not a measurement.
{"formula": "Nb2Ge", "space_group": "Pnma", "property": "plasma frequency and Fermi velocity", "method": {"name": "r²SCAN", "program": "The DFT code and BoltzTraP2 26.3.1", "known_error": "In our tests on 28 metals, its plasma frequencies missed the measured ones by 13% in the median and were mostly too high, most of all in the magnets Fe and FeSn, at 1.7 and 2.6 times the measured."}, "notes": ["BoltzTraP2 interpolated the bands from 1170 irreducible k-points. The sums over the Fermi surface are at 300 K, without spin–orbit coupling. The plasma frequency is Drude's, unscreened. All electrons are taken to have one mean free path λ, which isn't calculated. Correlations that make electrons heavier are left out."], "structure": {"cell": {"a": 6.821, "b": 3.545, "c": 8.497}, "sites": [["Nb", "4c", 0.0491, 0.25, 0.1714], ["Nb", "4c", 0.1369, 0.25, 0.5629], ["Ge", "4c", 0.2444, 0.25, 0.8605]], "relaxed_in": "r²SCAN", "starting_structure": "a calculated one from the Alexandria database"}, "values": {"plasma_frequency_eV": 3.25, "rms_fermi_velocity_1e5_m_per_s": 4.43, "resistivity_times_mean_free_path_1e-16_ohm_m2": 21.6, "lowest_plasma_frequency_eV": 2.77, "highest_plasma_frequency_eV": 3.56, "resistivity_times_mean_free_path_along_best_axis_1e-16_ohm_m2": 18.2, "resistivity_times_mean_free_path_along_worst_axis_1e-16_ohm_m2": 27.9}, "ground_state": {"method": "r²SCAN", "program": "dft", "energy_above_hull_meV_per_atom": 0, "magnetic_order": "none"}, "notes_on_the_results": {"notes": ["The plasma frequency is 3.56 eV along c, 3.37 along a and 2.77 along b, with a root mean square of 3.25.", "The resistivity times λ is 18.2 × 10⁻¹⁶ Ω m² along c, 20.9 along a and 27.9 along b, with a harmonic mean of 21.6."]}, "run_times": {"this_property": ["r²SCAN single point with band energies, 2 runs (12 atoms, 240 k-points): 25 s (bands at 75 k-points) and 45 s (bands at 191 k-points) on 4 vCPUs (Intel Xeon).", "r²SCAN single point with band energies, 5 runs (12 atoms, 240 k-points): from 13 s (bands at 320 k-points) to 31 s (bands at 1,170 k-points) on 16 vCPUs (AMD EPYC), summing to 84 s.", "BoltzTraP2, band interpolation and Boltzmann transport, 4 runs (12 atoms): from 3 s (7 bands, 75 irreducible k-points) to 10 s (8 bands, 1,170 irreducible k-points) on 4 vCPUs (AMD EPYC), summing to 21 s.", "Together these used 28 vCPU-minutes."]}}